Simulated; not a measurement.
{"formula": "CrTe2", "space_group": "P-3m1", "property": "relaxed structure and ground state", "method": {"name": "BEEF-vdW", "program": "VASP 6.6.1", "in_general": "The crystal is relaxed with density functional theory in VASP, a plane-wave PAW code, using BEEF-vdW, a nonlocal van der Waals functional that was trained on molecules, solids and surfaces, with spin. DFT starts from a learned potential's guess (PET-MAD or PET-OMat) where that lies near the starting structure, and from the starting structure too where the guess goes far. A few collinear magnetic orders are tried wherever a moment survives, and the relaxation keeps the starting symmetry unless such an order lowers it. All this is at 0 K, for perfectly ordered crystals, without zero-point energy, spin–orbit coupling or a Hubbard U. VASP gives the energies, forces and stresses, and our own optimiser moves the atoms and the cell, with the stress corrected for the finite cutoff.", "caveats": ["The ground state's runs didn't search the filling of the open d or f shell, so a state of lower energy, perhaps with a gap, may have been missed."]}, "structure": {"cell": {"a": 3.873, "c": 6.306}, "sites": [["Cr", "1a", 0, 0, 0], ["Te", "2d", "1/3", "2/3", 0.2475]], "relaxed_in": "BEEF-vdW", "starting_structure": "a calculated one from the Materials Project", "before_relaxation": {"space_group": "P-3m1", "cell": {"a": 3.863, "c": 6.2}, "sites": [["Cr", "1a", 0, 0, 0], ["Te", "2d", "1/3", "2/3", 0.2479]]}}, "values": {"volume_Å3_per_atom": 27.3, "density_g_per_cm3": 6.23, "formation_energy_eV_per_atom": -0.212, "band_gap_eV": 0.0, "magnetic_order": "ferromagnetic", "net_spin_moment_μB_per_formula_unit": 2.5, "largest_atomic_spin_moment_μB": 2.86}, "notes_on_the_results": {"notes": ["Relaxed CrTe₂: space group P-3m1, 3 atoms in the primitive cell, 27.30 Å³ per atom, 6.23 g/cm³", "Neighbours: Cr has 6 Te at 2.73 Å [CrTe₆ octahedron]. Te has 3 Cr at 2.73 Å. The shortest Cr–Cr distance is 3.87 Å.", "The strongest bonds, judged by their lengths, form layers, and the shortest contact between those is Te–Te at 3.89 Å.", "Formation energy: −0.212 eV per atom, from antiferromagnetic bcc Cr (space group Im-3m) and trigonal Te (space group P3_121).", "Magnetism: ferromagnetic, with a net moment of 2.50 μB per formula unit (μ₀M = 0.356 T). The moments within atomic spheres, whose radii are about 0.4 of each atom's shortest bond and so grow with it, are Cr 2.86, Te −0.18 μB.", "This is the lowest state found from eight collinear starts. On the structure relaxed from parallel spins, rougher runs with fewer k-points give the states these energies in meV per Cr, by the share of Cr–Cr pairs that are opposed: parallel, 0; none at 3.86 Å, all at 6.35 Å and none at 6.68 Å, +4.3; 1/3 at 3.86 Å, none at 6.35 Å and 2/3 at 6.68 Å, +58; 2/3 at 3.86 Å, none at 6.35 Å and 2/3 at 6.68 Å, +75. With each relaxed and with the full k-points, the best other state lies 7.6 meV per Cr higher. The list leaves out further states, from +77 up.", "Band gap (BEEF-vdW): none, so it is a metal. The density of states at the Fermi level, averaged over about 0.1 eV, is 0.51 per eV per atom. Its spin polarisation is 38%, in favour of the majority spin."]}, "run_times": {"this_calculation": ["VASP, BEEF-vdW single point, 11 runs (light settings): from 36 s (3 atoms, 75 k-points, spin-polarised) to 4.8 min (12 atoms, 80 k-points, spin-polarised) on 16 vCPUs, summing to 19 min.", "The learned potential PET-OMat, finite-difference Hessian to precondition DFT's relaxation, 6 runs: from 8 s (3 atoms) to 10 s (6 atoms) on 4 vCPUs (AMD EPYC), summing to 54 s.", "VASP, BEEF-vdW relaxation, 6 runs (spin-polarised): from 4.0 min (3 atoms, 288 k-points, 4 steps) to 15 min (6 atoms, 128 k-points, 6 steps) on 16 vCPUs, summing to 57 min.", "VASP, BEEF-vdW single point with band energies (3 atoms, 1,764 k-points, bands at 190 k-points, spin-polarised): 2.2 min on 16 vCPUs (Intel Xeon).", "Together these used 21 vCPU-hours."]}}